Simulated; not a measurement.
{"formula": "Ni2CoS6", "space_group": "C2/m", "property": "plasma frequency and Fermi velocity", "method": {"name": "r²SCAN+rVV10", "program": "The DFT code and BoltzTraP2 26.3.1", "known_error": "In our tests on 28 metals, its plasma frequencies missed the measured ones by 13% in the median and were mostly too high, most of all in the magnets Fe and FeSn, at 1.7 and 2.6 times the measured."}, "notes": ["BoltzTraP2 interpolated the bands from 432 irreducible k-points. The sums over the Fermi surface are at 300 K, without spin–orbit coupling. The plasma frequency is Drude's, unscreened. All electrons are taken to have one mean free path λ, which isn't calculated. Correlations that make electrons heavier are left out."], "structure": {"cell": {"a": 10.24, "b": 3.364, "c": 10.238, "beta": 123.24}, "sites": [["Ni", "4i", 0.3329, 0, 0.667], ["Co", "2a", 0, 0, 0], ["S", "4i", 0.1048, 0, 0.4342], ["S", "4i", 0.2272, 0, 0.2288], ["S", "4i", 0.4394, 0, 0.102]], "relaxed_in": "r²SCAN+rVV10", "starting_structure": "a calculated one from the Alexandria database"}, "values": {"plasma_frequency_eV": 2.53, "rms_fermi_velocity_1e5_m_per_s": 3.79, "resistivity_times_mean_free_path_1e-16_ohm_m2": 32.9, "lowest_plasma_frequency_eV": 1.63, "highest_plasma_frequency_eV": 3.03, "resistivity_times_mean_free_path_along_best_axis_1e-16_ohm_m2": 25.3, "resistivity_times_mean_free_path_along_worst_axis_1e-16_ohm_m2": 64.6}, "ground_state": {"method": "r²SCAN+rVV10", "program": "dft", "energy_above_hull_meV_per_atom": 127, "magnetic_order": "none"}, "notes_on_the_results": {"notes": ["The plasma frequency is 3.03 eV along b, 2.71 at 14° from c and 1.63 at 14° from the normal to the bc plane, with a root mean square of 2.53. On their own k-mesh, these sums have 0.28 states per eV and atom at the Fermi level.", "The resistivity times λ is 25.3 × 10⁻¹⁶ Ω m² along b, 27.6 at 5° from [10−1] and 64.6 at 4° from [101], with a harmonic mean of 32.9."]}, "run_times": {"this_property": ["r²SCAN+rVV10 single point with band energies, 3 runs (9 atoms, 320 k-points): from 6 s (bands at 320 k-points) to 8 s (bands at 432 k-points) on 16 vCPUs (AMD EPYC), summing to 21 s.", "BoltzTraP2, band interpolation and Boltzmann transport, 2 runs (9 atoms, 5 bands): 3 s (144 irreducible k-points) and 4 s (432 irreducible k-points) on 4 vCPUs (AMD EPYC).", "Together these used 6.1 vCPU-minutes."]}}